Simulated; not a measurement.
{"property": "XPS core-level shifts at a defect", "host": "monoclinic ZrO₂", "formula": "ZrO2", "space_group": "P2_1/c", "defect": "Cl on a site of O next to an interstitial O", "symbol": "Cl_O–O_i(+1)", "charge": 1, "series": ["Core-level shifts of Cl in monoclinic ZrO₂", "Core-level shifts of the host's atoms around a guest on a site of O next to an interstitial O in monoclinic ZrO₂"], "method": "Every value is calculated by DFT, and not measured, in the plane-wave PAW program VASP 6.6.1. The cell has 144 sites, on a lattice from r²SCAN in our DFT code, with one mean-value k-point, a cutoff of 410 eV and the PAW files Cl_GW, O and Zr_sv. The start is the lowest state of this charge in an earlier search of many sites, shapes and spins, in r²SCAN and HSE06. Its relaxation is in the meta-GGA r²SCAN, as a closed shell. That state's bonds, charges and core levels are used to choose at most three atoms, within 5.5 Å of the defect. On that structure, r²SCAN, the screened hybrid HSE06 and the GGA PBEsol give each one's binding energy as the difference of two total energies (ΔSCF), without and with a whole core hole. Its electron leaves the cell, the valence electrons relax, and the atoms and the other core electrons are held. The hole has no spin, and there is no spin–orbit coupling. Such an energy holds a constant of the PAW file, so only its shift is given, from a reference in the same supercell. Our own code aligns each cell with the perfect one by its far atoms' core levels, and takes out the potential of a charged defect's images, as Kumagai and Oba's point charges (Phys. Rev. B 89, 195205) in the crystal's calculated static permittivity. Bader charges are from critic2, with the smooth valence density summed in the whole density's basins, so they can differ from all-electron ones. The warm-ups start from neutral atoms' density, which in a charged cell draws a harmless warning from VASP's mixer (BRMIX).", "definitions": "A positive shift is to a higher binding energy. It's that between two peaks of one sample, with one Fermi level, in the limit of few defects. A defect that moves the Fermi level also moves all the peaks together, which isn't counted. A charged defect's own potential is counted, with no screening by free carriers or by a nearby defect of the other sign. The initial-state part is from the Kohn–Sham core level in the ground state, and the screening part is the rest, which is negative where the electrons screen the hole better than at the reference. The final state is the one that an SCF with a closed shell reached, and there are no satellites, widths or intensities. Few atoms lie beside a dilute defect, so a shift doesn't show that its peak could be seen. A small v is a vacancy.", "lab_check": "This method missed its lab check, whose mark was a mean miss of 25%. On 36 shifts of a host's atom with one or two known bonds changed, r²SCAN's mean miss was 0.63 eV, or 56% of the measured shifts' mean size (59% in HSE06 and 52% in PBEsol). Of the 34 that were measured at 0.3 eV or more, it gave 33 the right sign and 1 almost no shift, but it gave the smaller shift of Si–H in silicon the wrong sign. All are lines of O, C, Si, Ge or As, so no metal's line was checked, and none was measured at a lone defect in a bulk crystal. They are of the same bond at a surface, at an interface or in a film, where its strain, screening and charge differ. Our shift was too large in 13 of the 14 where our defect was charged (mostly O–H), and too small in 15 of the 22 where it was neutral. On 6 shifts between two forms of a guest, mostly in heavily doped or implanted samples, r²SCAN's mean miss was 2.55 eV (89%), with every sign right. Most of that miss is from two shifts in SiO₂ between forms of opposite charge, which it made about 2.5 times too large.", "known_error": "In our tests in r²SCAN, a cell about twice as large moved 35 shifts at 16 charged defects by a mean 0.02 eV (1.5% of their mean size) and at most 0.08, and 12 shifts at 6 neutral ones by a mean 0.04 eV (6%) and at most 0.15, at a deep defect in silicon. A cutoff of 600 eV with harder PAW files for the light elements moved 20 shifts by a mean 0.01 eV (0.7%). Like atoms' core levels in the perfect cells differ by up to 0.04 eV, and mostly by under 0.01, so a shift of under 0.1 eV means little. Searching 61 defects again, with three times the random moves, found a lower state at 7 of their 183 stable charges (4%).", "notes": ["A list of an atom's neighbours stops at twelve or fourteen, and may skip mere contacts, so more atoms can lie within its range of lengths."], "lines": [{"line": "Cl 2p", "atom": "Cl2", "which": "the defect's own Cl", "neighbours_in_r²SCAN": "4 Zr at 2.45 to 2.93 Å and 10 O at 2.59 to 3.10 Å", "Bader_charge_in_r²SCAN_e": -0.68, "against": "the line of Cl_O(+1) in the same crystal", "shift_eV": {"r²SCAN": -0.12, "HSE06": -0.11, "PBEsol": -0.1}, "agreement_between_methods": "The three methods don't settle the sign, as at least one is within 0.1 eV of zero. They span 0.02 eV, or 18% of their mean size.", "parts_in_r²SCAN_eV": {"initial_state": -0.08, "screening": -0.04}, "alignment_and_images_included_in_r²SCAN_eV": 0.05, "reference_sites_in_r²SCAN": [{"neighbours": "5 Zr at 2.43 to 3.29 Å and 9 O at 2.64 to 3.04 Å", "Bader_charge_e": -0.68}]}, {"line": "O 1s", "atom": "O1", "which": "part of the defect itself, on no site of O's own or sharing one", "neighbours_in_r²SCAN": "1 O at 1.49 Å and 2 Zr at 2.14 to 2.26 Å", "Bader_charge_in_r²SCAN_e": -0.71, "against": "the mean line of O's sites in the perfect crystal", "shift_eV": {"r²SCAN": 2.13, "HSE06": 2.27, "PBEsol": 2.01}, "agreement_between_methods": "The three methods agree on the sign. They span 0.26 eV, or 12% of their mean size.", "parts_in_r²SCAN_eV": {"initial_state": 2.07, "screening": 0.06}, "alignment_and_images_included_in_r²SCAN_eV": 0.27, "reference_sites_in_r²SCAN": [{"share": 0.5, "neighbours": "4 Zr at 2.15 to 2.27 Å", "Bader_charge_e": -1.36, "shift_from_the_mean_eV": 0.22}, {"share": 0.5, "neighbours": "3 Zr at 2.05 to 2.16 Å", "Bader_charge_e": -1.3, "shift_from_the_mean_eV": -0.22}]}, {"line": "Zr 3d", "atom": "Zr6", "which": "the Zr whose bonds the defect changes most, or one of several such, which is on or near a site of its own, 2.5 Å from the nearest part of the defect", "neighbours_in_r²SCAN": "6 O at 2.03 to 2.32 Å and 1 Cl at 2.45 Å", "Bader_charge_in_r²SCAN_e": 2.61, "against": "the line of Zr in the perfect crystal", "shift_eV": {"r²SCAN": 0.23, "HSE06": 0.25, "PBEsol": 0.21}, "agreement_between_methods": "The three methods agree on the sign. They span 0.04 eV, or 17% of their mean size.", "parts_in_r²SCAN_eV": {"initial_state": 0.31, "screening": -0.08}, "alignment_and_images_included_in_r²SCAN_eV": 0.27, "reference_sites_in_r²SCAN": [{"neighbours": "7 O at 2.05 to 2.27 Å", "Bader_charge_e": 2.66}]}], "structure_in_r²SCAN": {"shape": "One O lies between the sites, with 1 O at 1.49 Å and 2 Zr at 2.14 to 2.26 Å. One Cl lies 0.91 Å from a 3-fold site of O, with 4 Zr at 2.45 to 2.93 Å and 8 O at 2.59 to 2.88 Å. Those two atoms are 2.87 Å apart. The site of O that holds Cl is of kind 2 of 2, which has 3 Zr at 2.05 to 2.16 Å in the perfect crystal.", "largest_force_eV_per_Å": 0.03, "nearest_and_most_shifted_atoms": {"columns": "atom, x, y and z (Å from the defect's middle), Bader charge (e), and initial-state shift (eV; Cl 2p, O 1s and Zr 3d) from its own site in the perfect crystal, or for one of the defect's own atoms from its reference", "rows": ["O1 0.256 -0.762 -1.188 -0.71 +2.07", "Cl2 -0.256 0.762 1.188 -0.68 -0.08", "O3 0.710 -0.175 -2.481 -0.72 +2.69", "Zr4 -0.794 1.088 -1.433 +2.63 +0.49", "Zr5 2.218 -1.650 -1.869 +2.67 +0.44", "Zr6 -1.314 -1.447 1.266 +2.61 +0.31", "Zr7 2.044 1.524 0.759 +2.60 +0.30", "O8 0.776 3.131 1.392 -1.29 +0.03", "O9 1.086 -3.260 -1.204 -1.28 +0.06", "O10 -0.565 -0.818 3.321 -1.30 -0.03", "O11 -2.286 -0.173 -0.418 -1.35 +0.17", "O12 2.887 -0.107 -0.479 -1.35 +0.24", "O13 -1.833 2.566 -0.268 -1.35 +0.30", "O14 -1.810 -0.082 -3.068 -1.35 +0.25", "O15 -2.255 2.446 2.387 -1.35 +0.04", "O16 -2.798 -0.135 2.204 -1.35 +0.07", "O17 0.558 -2.222 1.407 -1.30 +0.35", "O18 -1.858 -2.760 -0.233 -1.35 +0.34", "O19 -2.304 -2.843 2.407 -1.34 +0.51", "O20 3.448 2.592 -0.280 -1.34 +0.40"]}, "references": {"Cl_O(+1)": "One Cl lies 0.68 Å from a 3-fold site of O, with 3 Zr at 2.43 to 2.63 Å and 9 O at 2.64 to 3.04 Å. The site of O that holds Cl is of kind 2 of 2, which has 3 Zr at 2.05 to 2.16 Å in the perfect crystal."}, "primitive_cell_Å": ["5.1534 0.0000 -0.0098", "0.0000 5.2249 0.0000", "-0.8617 0.0000 5.2606"], "supercell_matrix": [[-1, -2, -1], [1, -2, 1], [-2, 1, 1]], "nearest_image_Å": 12.5}, "run_times": ["r²SCAN relaxation in VASP, with core levels and a triplet's single point, 2 runs (144 to 145 atoms): 2,559 to 2,804 s each on 16 vCPUs (AMD EPYC).", "r²SCAN relaxation of the perfect cell in VASP, with core levels and Bader charges (144 atoms): 405 s on 16 vCPUs (AMD EPYC).", "r²SCAN single point in VASP, and its Bader charges in critic2, 3 runs (144 to 145 atoms): 312 to 597 s each on 16 vCPUs (AMD EPYC, Intel Xeon).", "r²SCAN single points without a core hole and with each, in VASP, from a semilocal warm-up, 4 runs (144 to 145 atoms): 319 to 790 s each on 16 vCPUs (AMD EPYC, Intel Xeon).", "HSE06 single point without a core hole, in VASP, from a semilocal warm-up, 3 runs (144 to 145 atoms): 642 to 1,351 s each on 16 vCPUs (AMD EPYC, Intel Xeon).", "HSE06 single point with a core hole, in VASP, from a semilocal warm-up, 7 runs (144 to 145 atoms): 918 to 1,559 s each on 16 vCPUs (AMD EPYC).", "PBEsol single points without a core hole and with each, in VASP, from a semilocal warm-up, 4 runs (144 to 145 atoms): 167 to 523 s each on 16 vCPUs (AMD EPYC).", "PBEsol single point without a core hole, in VASP, from a semilocal warm-up (144 atoms): 140 s on 16 vCPUs (AMD EPYC)."]}